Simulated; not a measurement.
{"molecule": "Ti(OMe)4(AsH3)", "what": "The cross section and rate for the ionisation of (arsine)tetramethoxotitanium by electrons, with its polarisability, in the gas", "formula": "C4H15AsO4Ti", "ligands": {"OMe": "methoxo", "AsH3": "arsine"}, "about": "Each species is calculated as one molecule in vacuum, in its lowest form found. Molecules are chosen to fill series, and some have never been made.", "series": ["The ions of M(OMe)4(AsH3), in the gas", "The ions of Ti(AsH3)X4, in the gas", "The ions of Ti(OMe)4L (L neutral), in the gas"], "method": {"structure": "The lowest form found of the neutral, a singlet, from starts that the learned potential OrbMol-v2 proposed. It was relaxed in ωB97X-D3(BJ), in PySCF.", "cross_section": "The binary-encounter-Bethe (BEB) model of Kim and Rudd (Phys. Rev. A 50, 3954), a formula with no fitted constant, on the binding and kinetic energies of Hartree–Fock orbitals from PySCF 2.15.1. Those are in def2-TZVP. The level with the largest share (80%) of the orbital that ωB97X-D3(BJ)'s ion lacks is moved to ωB97M-V's vertical ionisation energy, as is any that lies above that, and the others keep Hartree–Fock's energies, which are often too deep. The rates depend strongly on those levels, so they're rougher than the peak. It's the total over all the ions that a collision gives, but leaves out excitation followed by autoionisation. Orbitals of like energies are listed together. Atoms beyond Ne have that basis uncontracted, and SBKJC core potentials, after Huo and Kim (Chem. Phys. Lett. 319, 576). Ionisation from those cores is left out.", "on_G₀W₀'s_levels": "The same sum, on ωB97X-D3(BJ)'s orbitals in that basis, with their binding energies from PySCF's G₀W₀ (density-fitted, by analytic continuation), and with no level moved. Each estimates a band of the photoelectron spectrum, without spin–orbit coupling, though beyond about 20 eV a real band often breaks up into satellites. Levels that DFT puts deeper than 40 eV only keep DFT's energies, and are marked so. A level's make-up is Löwdin's, in the free atoms' orbitals.", "dipole_and_polarisability": "ωB97M-V without its VV10 term, in PySCF, with all electrons in x2c-TZVPPall and diffuse functions. The polarisability is the electronic part alone, from the dipole in small static fields."}, "checks_against_measurements": ["On 1 measured peak cross section of a transition metal's compound, BEB on Hartree–Fock's levels is off by 0.30 Å² (2.0%), but that is too few to judge. BEB on G₀W₀'s levels is off by 9.7%.", "The rates, and the cross sections away from the peak, aren't checked.", "On 23 measured first photoelectron bands of transition metals' compounds (mostly closed shells), G₀W₀ is off by a mean of 0.25 eV (2.6%) and at most 0.7 eV, which passes the limit of 5% that was set beforehand. Their deeper levels aren't checked.", "On 16 measured polarisabilities (of hydrides, halides, three metallocenes and OsO4), ωB97M-V is off by a mean of 0.31 Å³ (3.6%), which passes the limit of 6% that was set beforehand, as do its trends. It had no case like this one, so this counts as unchecked."], "vertical_ionisation_energy_eV": {"ωB97M-V": 9.64, "PBE0-D3(BJ)": 9.06, "r²SCAN-D4": 8.64, "B2GP-PLYP-D3(BJ)": 9.59}, "Hartree–Fock_orbitals_[binding_eV,kinetic_eV,electrons]": [[10.1, 16.4, 2, "moved to the ionisation energy"], [11.7, 54.9, 4], [11.9, 53.7, 2], [12.3, 49.2, 6], [12.7, 46.7, 4], [13.3, 15.7, 2], [13.4, 21.2, 2], [16.3, 39.8, 6], [16.6, 46.1, 2], [16.9, 41.1, 10], [17.2, 42.6, 6], [22.7, 10.0, 2], [24.6, 43.8, 8], [35.7, 72.1, 8], [52.9, 65.9, 6], [83.2, 37.7, 2], [306.8, 436.1, 8], [558.9, 794.4, 8]], "BEB_cross_section_Å²": {"10 eV": 0.0734, "12 eV": 0.542, "15 eV": 2.73, "20 eV": 7.66, "30 eV": 15.7, "50 eV": 22.7, "70 eV": 24.6, "100 eV": 24.4, "200 eV": 20.0, "500 eV": 12.0, "1000 eV": 7.35}, "its_peak": {"eV": 81, "Å²": 24.7}, "BEB_rate_coefficient_for_Maxwellian_electrons_m³_per_s": {"kT = 2 eV": {"value": 4.3e-16, "with_the_methods'_highest_and_lowest_ionisation_energies": [4.3e-16, 6.3e-16]}, "kT = 3 eV": {"value": 3.8e-15, "with_the_methods'_highest_and_lowest_ionisation_energies": [3.8e-15, 4.7e-15]}, "kT = 5 eV": {"value": 2.7e-14, "with_the_methods'_highest_and_lowest_ionisation_energies": [2.7e-14, 3e-14]}, "kT = 10 eV": {"value": 1.5e-13, "with_the_methods'_highest_and_lowest_ionisation_energies": [1.5e-13, 1.6e-13]}}, "on_G₀W₀'s_levels": {"G₀W₀_levels_[binding_eV,kinetic_eV,electrons,make-up]": [[9.8, 21.9, 2, "59% As 4p"], [10.1, 58.7, 4, "76% O 2p"], [10.2, 57.9, 2, "75% O 2p"], [10.8, 52.9, 6, "59% O 2p"], [11.3, 52.6, 4, "48% O 2p, 20% H 1s"], [12.8, 16.6, 4, "51% H 1s, 42% As 4p"], [14.9, 38.9, 6, "43% C 2p, 30% O 2p"], [15.2, 45.3, 6, "39% O 2p, 34% C 2p"], [15.3, 38.6, 8, "40% C 2p, 32% O 2p"], [15.4, 43.9, 4, "39% O 2p, 34% C 2p"], [20.4, 11.6, 2, "59% As 4s, 35% H 1s"], [21.7, 45.7, 8, "36% C 2s, 32% H 1s"], [29.9, 72.0, 8, "64% O 2s"], [45.0, 64.7, 6, "96% Ti 3p", "DFT's"], [70.2, 37.0, 2, "96% Ti 3s", "DFT's"], [280.7, 435.6, 8, "99% C 1s", "DFT's"], [522.5, 793.8, 8, "100% O 1s", "DFT's"]], "BEB_cross_section_Å²": {"10 eV": 0.0374, "12 eV": 1.27, "15 eV": 4.13, "20 eV": 10.6, "30 eV": 19.7, "50 eV": 27.2, "70 eV": 29.0, "100 eV": 28.5, "200 eV": 23.0, "500 eV": 13.7, "1000 eV": 8.37}, "its_peak": {"eV": 77, "Å²": 29.1}, "BEB_rate_coefficient_for_Maxwellian_electrons_m³_per_s": {"kT = 2 eV": 6.9e-16, "kT = 3 eV": 5.8e-15, "kT = 5 eV": 3.8e-14, "kT = 10 eV": 2e-13}, "agreement": "Its first level, at 9.78 eV, is 1% above ωB97M-V's vertical ionisation energy. Its peak is 18% above that on Hartree–Fock's levels, and its rate at kT = 3 eV is 51% above theirs."}, "in_ωB97M-V": {"dipole_moment_D": 0.26, "mean_polarisability_Å³": 21.4}, "atoms_in_ωB97X-D3(BJ)_Å": "Ti 0.000 0.000 0.000; C -1.051 2.462 -1.316; O -0.348 1.247 -1.242; H -1.548 2.692 -0.357; H -0.359 3.285 -1.563; H -1.820 2.407 -2.106; C 2.743 -1.222 0.194; O 1.773 -0.209 0.164; H 2.354 -2.160 -0.239; H 3.054 -1.424 1.234; H 3.630 -0.909 -0.384; C -1.576 -1.957 -1.639; O -0.770 -1.534 -0.569; H -1.151 -2.870 -2.092; H -1.644 -1.178 -2.419; H -2.594 -2.189 -1.282; C -0.363 0.810 2.870; O -0.728 0.599 1.532; H -0.870 0.079 3.525; H -0.662 1.824 3.187; H 0.727 0.704 3.010; As -0.047 -2.719 2.117; H -0.041 -3.932 1.210; H 0.034 -3.552 3.389; H -1.557 -2.623 2.162", "run_times": ["ωB97X-D3(BJ) relaxations of a neutral species, with its vibrations, and its single points in four functionals and with spin–orbit coupling, and its ions at that structure, its Hartree–Fock orbitals and its dipole in small fields, in PySCF (25 atoms): 2,510 s on 16 vCPUs (AMD EPYC).", "ωB97X-D3(BJ) single points of a neutral and its cation, with the neutral's Hartree–Fock orbitals and G0W0 levels, in PySCF (25 atoms): 508 s on 16 vCPUs (Intel Xeon)."]}